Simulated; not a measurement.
{"formula": "ScFe4Al8", "space_group": "I4/mmm", "property": "core-level shift in X-ray photoemission", "of": {"line": "Fe 2p", "reference": "LaFePO, in space group 129"}, "method": {"name": "r²SCAN without spin–orbit coupling, with a core electron lifted to the Fermi level on one atom in a supercell of 39 atoms, and the valence electrons relaxed (ΔSCF). Our own script subtracts the reference crystal's result", "program": "VASP 6.6.1", "known_error": "Our only tests on magnets were ten lines of Fe, Co, Ni, NiO, Co₃Sn₂S₂, CuBi₂O₄ and VN (to which r²SCAN gives moments), of which divalent Cu's lay 1.5 eV below the measured one, and the others from 0.7 below to 0.4 above, while in ionic oxides without moments most lines were about 1 eV too high."}, "notes": ["A positive shift is a higher binding energy than the reference's. The initial-state part is from the level's depth in the ground state, and the screening part is positive where the hole is screened less well than in the reference. Satellites, vibrations and surfaces are left out.", "The level's depth is from the crystal's own cell, and the screening part from two runs of the supercell with the same settings, with the hole and without. There the hole's atom is a species of its own, and the others may have softer PAW files.", "The reference was calculated at its structure as relaxed in r²SCAN.", "The remaining notes are on the crystal's structure and ground state.", "r²SCAN can give a metal moments that are too large, or that the real one lacks, and can choose the wrong order."], "caution": "Some of these results are doubtful; see the notes after them.", "values": {"binding_energy_from_the_fermi_level_eV": 707.01, "binding_energy_shift_eV": 0.21, "initial_state_part_eV": 0.2, "screening_part_eV": 0.01, "counted_from": "the Fermi level", "reference_counted_from": "the Fermi level"}, "structure": {"cell": {"a": 8.609, "c": 4.97}, "sites": [["Sc", "2a", 0, 0, 0], ["Fe", "8f", 0.25, 0.25, 0.25], ["Al", "8i", 0.3375, 0, 0], ["Al", "8j", 0.2815, 0.5, 0]], "relaxed_in": "r²SCAN", "starting_structure": "a calculated one from the Materials Project"}, "ground_state": {"method": "r²SCAN", "program": "our DFT code", "energy_above_hull_meV_per_atom": 0, "magnetic_order": "ferromagnetic"}, "notes_on_the_results": {"notes": ["The spins were started in the crystal's ferromagnetic order. The reference, LaFePO, is calculated with no moments allowed, so any shift includes what the moments themselves do. The calculated moment on Fe, if it is real, would split the line into a multiplet. That is left out, since the level is averaged over both spins, so a spectrum's tallest peak may lie elsewhere. The hole changes its atom's valence moment from 1.9 to 0.8 μB. A real line then has satellites, and this is the energy of its best screened part."]}, "run_times": {"this_property": ["VASP, r²SCAN ground state with its core levels, 2 runs: 6.3 min (13 atoms, 500 k-points, spin-polarised) and 13 min (8 atoms, 648 k-points) on 16 vCPUs (AMD EPYC).", "VASP, r²SCAN ΔSCF core-level binding energy from a ground state and a core-hole run, 2 runs: 23 min (39 atoms, 75 k-points, spin-polarised) and 51 min (64 atoms, 3×3×3 k-mesh) on 16 vCPUs (Intel Xeon).", "Together these used 25 vCPU-hours.", "Its runs, timed or not, include those on its reference."]}}